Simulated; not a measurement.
{"formula": "ScPt2Al", "space_group": "Fm-3m", "property": "phonon-limited electrical resistivity", "method": {"name": "An attempt at harmonic phonons and their coupling to the electrons by linear response in r²SCAN, without spin–orbit coupling", "program": "dft", "known_error": "In our tests, several metals that have been made had an imaginary phonon in PBEsol, and of the 48 that didn't, three had one in r²SCAN."}, "structure": {"cell": {"a": 6.351}, "sites": [["Sc", "4a", 0, 0, 0], ["Pt", "8c", 0.25, 0.25, 0.25], ["Al", "4b", 0.5, 0.5, 0.5]], "relaxed_in": "r²SCAN", "starting_structure": "a calculated one from the Materials Cloud three-dimensional crystals database, as copied in the data set Massive Atomic Diversity"}, "values": {"resistivity_300K_microohm_cm": null}, "ground_state": {"method": "r²SCAN", "program": "dft", "energy_above_hull_meV_per_atom": 80, "magnetic_order": "none"}, "notes_on_the_results": {"notes": ["No value is given. In r²SCAN it has an imaginary harmonic phonon, of 2.7i meV at q = (0.33, 0.33, 0.33) in the reciprocal axes of the cell that is given. The crystal may distort, or be held by its atoms' own motion, or the functional may be wrong. A mode this small can also come from too few k-points. Over the two modes of that frequency, Pt has 71% of the atoms' mean square displacement and Sc 21%. Of the mean square motion between Pt and its nearest neighbours (Sc and Al), 19% is along the bonds and the rest across them. Spin–orbit coupling is left out, which may matter with Pt.", "The remaining notes are on the crystal's structure and ground state.", "Another structure of this formula, one from OQMD in space group P6_3/mmc, lies 65 meV per atom below the crystal."]}, "run_times": {"this_property": ["r²SCAN single point (4 atoms, 5×5×5 k-mesh): 5 s on 4 vCPUs (Intel Xeon).", "r²SCAN relaxation, 2 runs (4 atoms, 2 steps): 7 s (9×9×9 k-mesh) and 11 s (15×15×15 k-mesh) on 4 vCPUs (Intel Xeon).", "r²SCAN DFPT electron–phonon coupling with its ground state, Boltzmann resistivity and Eliashberg equations, stopped early after an imaginary phonon (4 atoms, 9×9×9 k-mesh, 3×3×3 q-mesh): 50 s on 16 vCPUs (Intel Xeon).", "Together these used 15 vCPU-minutes."]}}